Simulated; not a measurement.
{"material": "amorphous Si₀.₆Ho₀.₄O₁.₈ on monolayer MoTe₂", "family": "amorphous insulators on monolayer channels", "design": {"channel": "MoTe2", "host": "Si", "guest": "Ho", "share": 0.4, "nitrogen": 0}, "what": "one cell of amorphous Si₀.₆Ho₀.₄O₁.₈", "formula": "Ho16O72Si24", "method": "Quenched from the melt with the learned potential PET-MAD, which also gave the vibrations, and relaxed with its cell in r²SCAN (our DFT code). The gap with vibrations is from one snapshot, so its difference from the gap at rest is noisy. A gap is at Γ. It passes over one filled level for every 20 anions, and up to as many empty ones that are spread over fewer than ten atoms. The optical permittivity is from r²SCAN in VASP.", "check_against_measurements": {"summary": "This method failed its check, against 20 barriers for holes by photoemission on MoS₂ and WS₂ of one or more layers. A change of insulator was 1.31 eV off (root mean square), where 0.5 was allowed and predicting no change gives 1.28. The values were 1.0 eV off, and the worst, one each of TiO₂ and ZnO, 2.5 eV. Three changes of channel on silica were 0.95 eV off, against 0.57. Six conduction edges by internal photoemission were from 0.4 eV too low to 1.4 eV too high. These figures are from before hydrogen was tethered to the anions in the melt. The channel's gap, which the barrier for electrons subtracts, is unchecked, as are the density, the permittivity and the bonds.", "properties": {}}, "known_limit": "Where our DFT code holds a lanthanide's 4f shell in the core, it uses pslibrary's PAW files with an added f projector. That projector was set by agreement with VASP, so a repeat in VASP isn't wholly independent.", "caveats": ["The learned potential treated Ho as Y. DFT has Ho with its 4f shell in the core, so the edges leave out any 4f levels.", "By our own rule, a cell is partly crystallised if its cations' strongest Bragg peak is over half a perfect crystal's. Glassy ones have 0.15 to 0.4 of it, and some lie between.", "The hybrid's gaps of these glasses can miss those of real films by about 2 eV either way. Silica's is 9.9 eV against a measured 8.9 (Afanas'ev and Stesmans, 2000)."], "quench_ps": 13.8, "partly_crystallised": false, "density_g_cm3": 4.809, "optical_permittivity_zz": 2.822, "gap_ev": {"r2scan": 4.745, "hse06": 5.827, "dielectric_dependent_pbe0": 7.591, "dielectric_dependent_pbe0_with_vibrations": 7.074}, "cations": {"Ho": {"anions_around": 6.375, "median_bond_angstrom": 2.316}, "Si": {"anions_around": 4.0, "median_bond_angstrom": 1.627}}, "largest_force_left_ev_angstrom": 0.026, "structure_from_learned_potential": {"lattice_angstrom": [[11.604, 0.0, 0.0], [0.0, 11.604, 0.0], [0.0, 0.0, 11.604]], "sites_fractional": [["Si", 0.1154, 0.3086, 0.2509], ["Ho", 0.1232, 0.133, 0.9901], ["O", 0.7896, 0.9507, 0.9885], ["Si", 0.4769, 0.5868, 0.5493], ["O", 0.2714, 0.5824, 0.9438], ["O", 0.7771, 0.4046, 0.3483], ["Si", 0.0129, 0.2192, 0.7076], ["Si", 0.6752, 0.8708, 0.9536], ["Si", 0.6018, 0.0192, 0.7309], ["O", 0.2414, 0.804, 0.8919], ["Si", 0.6676, 0.4055, 0.2673], ["O", 0.0393, 0.2899, 0.5961], ["O", 0.8919, 0.7085, 0.1292], ["O", 0.4853, 0.0868, 0.7461], ["O", 0.3585, 0.2639, 0.2409], ["O", 0.172, 0.9534, 0.0711], ["O", 0.9739, 0.0868, 0.6549], ["O", 0.1385, 0.227, 0.3596], ["O", 0.6864, 0.3078, 0.1706], ["Si", 0.709, 0.9161, 0.5168], ["O", 0.4509, 0.9938, 0.3743], ["O", 0.0615, 0.9474, 0.502], ["O", 0.244, 0.8071, 0.4903], ["Si", 0.1431, 0.9392, 0.2066], ["O", 0.7207, 0.7818, 0.4872], ["Si", 0.9629, 0.5967, 0.4604], ["O", 0.8804, 0.9021, 0.3218], ["O", 0.8329, 0.081, 0.1872], ["O", 0.7798, 0.2437, 0.5544], ["O", 0.0413, 0.0329, 0.2268], ["O", 0.1156, 0.2004, 0.7986], ["Si", 0.523, 0.7877, 0.132], ["Si", 0.5654, 0.0732, 0.3694], ["Ho", 0.8821, 0.6656, 0.9098], ["O", 0.557, 0.4017, 0.346], ["O", 0.2158, 0.4735, 0.5991], ["Si", 0.1782, 0.674, 0.9056], ["Si", 0.9506, 0.0246, 0.5282], ["O", 0.0671, 0.5876, 0.1879], ["Ho", 0.6136, 0.3529, 0.5251], ["Ho", 0.7532, 0.4108, 0.8813], ["Si", 0.5659, 0.5351, 0.0811], ["O", 0.3881, 0.6431, 0.6383], ["O", 0.8041, 0.5503, 0.7844], ["O", 0.2585, 0.0156, 0.8478], ["O", 0.9222, 0.1026, 0.4119], ["Ho", 0.771, 0.7639, 0.2982], ["O", 0.3046, 0.3069, 0.0025], ["O", 0.5609, 0.8903, 0.0373], ["Si", 0.6176, 0.1941, 0.1281], ["Ho", 0.3892, 0.4699, 0.3049], ["O", 0.7236, 0.0983, 0.7345], ["O", 0.6331, 0.9268, 0.8326], ["O", 0.0909, 0.8073, 0.2154], ["Ho", 0.3745, 0.8086, 0.3498], ["Ho", 0.3503, 0.9402, 0.0096], ["O", 0.0462, 0.9369, 0.859], ["Ho", 0.3847, 0.4421, 0.9169], ["Si", 0.1733, 0.907, 0.8188], ["O", 0.588, 0.4747, 0.9572], ["Ho", 0.8781, 0.9594, 0.7892], ["O", 0.9309, 0.1183, 0.9753], ["O", 0.0722, 0.7041, 0.0002], ["O", 0.9891, 0.3693, 0.273], ["O", 0.8827, 0.257, 0.7655], ["O", 0.9771, 0.693, 0.5581], ["O", 0.8981, 0.4921, 0.5258], ["O", 0.6124, 0.5567, 0.5792], ["O", 0.5356, 0.6687, 0.0633], ["O", 0.8356, 0.9558, 0.5701], ["Si", 0.3195, 0.3867, 0.6105], ["Ho", 0.3034, 0.1379, 0.392], ["O", 0.3893, 0.8198, 0.1529], ["O", 0.5913, 0.1073, 0.2326], ["O", 0.6128, 0.9423, 0.6147], ["O", 0.5457, 0.186, 0.4483], ["O", 0.1998, 0.4288, 0.2695], ["Si", 0.1589, 0.5626, 0.2913], ["O", 0.325, 0.1039, 0.0781], ["Ho", 0.9308, 0.318, 0.4506], ["Ho", 0.1895, 0.6535, 0.616], ["O", 0.7184, 0.7435, 0.9565], ["Ho", 0.3116, 0.1545, 0.7141], ["O", 0.8494, 0.7857, 0.76], ["Ho", 0.8855, 0.501, 0.1879], ["O", 0.7023, 0.149, 0.0248], ["O", 0.6784, 0.9958, 0.4067], ["O", 0.2627, 0.036, 0.5621], ["O", 0.6711, 0.5242, 0.1822], ["Si", 0.7632, 0.2287, 0.6911], ["O", 0.6653, 0.3201, 0.7257], ["O", 0.4506, 0.4757, 0.1294], ["Si", 0.8221, 0.0784, 0.0468], ["O", 0.2755, 0.6331, 0.288], ["O", 0.0955, 0.5721, 0.4154], ["O", 0.3107, 0.259, 0.5515], ["O", 0.2417, 0.9594, 0.3006], ["Si", 0.1901, 0.9182, 0.5529], ["O", 0.5037, 0.2356, 0.0628], ["O", 0.4313, 0.4425, 0.5356], ["Ho", 0.794, 0.6512, 0.6306], ["O", 0.3572, 0.3532, 0.744], ["O", 0.5905, 0.7915, 0.2505], ["Si", 0.9168, 0.0278, 0.2863], ["O", 0.8858, 0.6255, 0.3463], ["O", 0.1746, 0.866, 0.6847], ["O", 0.1081, 0.6492, 0.7902], ["Si", 0.0304, 0.7144, 0.1342], ["O", 0.1162, 0.2546, 0.1256], ["O", 0.8633, 0.4917, 0.0059], ["Si", 0.3673, 0.2336, 0.1039], ["O", 0.4577, 0.6348, 0.4183]]}, "structure_after_r2scan": {"lattice_angstrom": [[11.868, 0.018, -0.314], [0.018, 11.501, -0.252], [-0.314, -0.252, 11.309]], "sites_fractional": [["Si", 0.1154, 0.3121, 0.2559], ["Ho", 0.09, 0.1267, 0.0035], ["O", 0.7627, 0.9298, 0.0712], ["Si", 0.4734, 0.591, 0.5567], ["O", 0.2699, 0.5932, 0.9553], ["O", 0.7886, 0.3748, 0.2963], ["Si", 0.9976, 0.2328, 0.7257], ["Si", 0.675, 0.867, 0.9694], ["Si", 0.6258, 0.0032, 0.7322], ["O", 0.2442, 0.8156, 0.8987], ["Si", 0.663, 0.4029, 0.2515], ["O", 0.0218, 0.3044, 0.6147], ["O", 0.9007, 0.7084, 0.1161], ["O", 0.5065, 0.0629, 0.7367], ["O", 0.38, 0.2732, 0.2442], ["O", 0.1668, 0.9455, 0.0715], ["O", 0.9715, 0.0964, 0.6636], ["O", 0.1611, 0.2143, 0.3402], ["O", 0.6129, 0.3073, 0.1534], ["Si", 0.7261, 0.904, 0.5165], ["O", 0.4585, 0.9847, 0.3697], ["O", 0.0723, 0.9579, 0.5047], ["O", 0.2455, 0.805, 0.4829], ["Si", 0.1415, 0.9361, 0.2085], ["O", 0.736, 0.7743, 0.4627], ["Si", 0.9629, 0.6071, 0.45], ["O", 0.8742, 0.9158, 0.3167], ["O", 0.8454, 0.1144, 0.1976], ["O", 0.766, 0.258, 0.5463], ["O", 0.0393, 0.0296, 0.225], ["O", 0.0817, 0.217, 0.8369], ["Si", 0.5169, 0.7888, 0.1187], ["Si", 0.5672, 0.0687, 0.3784], ["Ho", 0.8765, 0.6627, 0.9116], ["O", 0.5785, 0.4245, 0.3548], ["O", 0.2162, 0.47, 0.5932], ["Si", 0.1823, 0.6843, 0.9046], ["Si", 0.9595, 0.0265, 0.5342], ["O", 0.0709, 0.5804, 0.1807], ["Ho", 0.5951, 0.3556, 0.5324], ["Ho", 0.7383, 0.419, 0.869], ["Si", 0.5646, 0.5381, 0.0751], ["O", 0.3851, 0.6436, 0.6464], ["O", 0.7985, 0.5495, 0.7725], ["O", 0.2734, 0.0262, 0.8465], ["O", 0.9317, 0.1113, 0.4219], ["Ho", 0.7805, 0.7684, 0.2658], ["O", 0.3357, 0.3131, 0.0008], ["O", 0.5462, 0.8851, 0.0175], ["Si", 0.5955, 0.1698, 0.1288], ["Ho", 0.3974, 0.4722, 0.3041], ["O", 0.7325, 0.0925, 0.7129], ["O", 0.6808, 0.9461, 0.8531], ["O", 0.0932, 0.8035, 0.221], ["Ho", 0.3722, 0.8045, 0.3478], ["Ho", 0.3432, 0.9667, 0.0291], ["O", 0.0613, 0.9568, 0.8502], ["Ho", 0.3815, 0.4574, 0.9146], ["Si", 0.185, 0.9178, 0.8174], ["O", 0.5772, 0.4699, 0.9479], ["Ho", 0.8879, 0.9615, 0.789], ["O", 0.8978, 0.0723, 0.9691], ["O", 0.0726, 0.7055, 0.9922], ["O", 0.0047, 0.3794, 0.3054], ["O", 0.8648, 0.2672, 0.7693], ["O", 0.9743, 0.7043, 0.5541], ["O", 0.8914, 0.5059, 0.5112], ["O", 0.6039, 0.5561, 0.5922], ["O", 0.527, 0.6677, 0.0435], ["O", 0.8542, 0.9455, 0.5686], ["Si", 0.3196, 0.3853, 0.6065], ["Ho", 0.3179, 0.1353, 0.3894], ["O", 0.3904, 0.825, 0.1503], ["O", 0.6087, 0.0982, 0.2467], ["O", 0.6456, 0.9014, 0.6303], ["O", 0.5296, 0.1863, 0.4509], ["O", 0.207, 0.4272, 0.2753], ["Si", 0.1626, 0.5619, 0.2925], ["O", 0.2664, 0.127, 0.0954], ["Ho", 0.917, 0.3254, 0.4579], ["Ho", 0.1949, 0.6547, 0.6079], ["O", 0.7158, 0.7379, 0.9534], ["Ho", 0.3467, 0.1475, 0.7141], ["O", 0.8602, 0.783, 0.7666], ["Ho", 0.8949, 0.4838, 0.1838], ["O", 0.6888, 0.1374, 0.032], ["O", 0.6791, 0.0055, 0.435], ["O", 0.2805, 0.0328, 0.5625], ["O", 0.6753, 0.5228, 0.1707], ["Si", 0.7538, 0.228, 0.6828], ["O", 0.6488, 0.3069, 0.7224], ["O", 0.4548, 0.4886, 0.132], ["Si", 0.8039, 0.0656, 0.065], ["O", 0.2766, 0.6324, 0.2884], ["O", 0.0971, 0.5862, 0.4147], ["O", 0.3158, 0.2524, 0.5517], ["O", 0.2448, 0.9596, 0.3029], ["Si", 0.2001, 0.92, 0.5499], ["O", 0.4702, 0.1427, 0.0676], ["O", 0.4229, 0.4448, 0.5277], ["Ho", 0.7991, 0.6555, 0.6229], ["O", 0.3664, 0.3558, 0.7424], ["O", 0.6007, 0.7909, 0.2324], ["Si", 0.9215, 0.0388, 0.2897], ["O", 0.89, 0.6258, 0.3265], ["O", 0.1873, 0.868, 0.6817], ["O", 0.1242, 0.6542, 0.7777], ["Si", 0.036, 0.7087, 0.1293], ["O", 0.0817, 0.2788, 0.1196], ["O", 0.8568, 0.4857, 0.9994], ["Si", 0.3591, 0.2291, 0.107], ["O", 0.4575, 0.6428, 0.4253]]}, "run_times": ["r²SCAN and HSE06 on the channel in our DFT code, 2 runs (3 to 12 atoms): 17 to 235 s each on 16 vCPUs (AMD EPYC, Intel Xeon).", "melt, quench and vibrations of the glass with PET-MAD, 6 runs (112 atoms): 2,403 to 2,603 s each on 4 vCPUs (AMD EPYC).", "r²SCAN relaxation of the glass in our DFT code, 6 runs (112 atoms): 119 to 552 s each on 16 vCPUs (AMD EPYC, Intel Xeon).", "levels of the glass in our DFT code, once with HSE06 and twice with dielectric-dependent PBE0, 6 runs (112 atoms): 223 to 451 s each on 16 vCPUs (AMD EPYC, Intel Xeon).", "melt and quench of the film with PET-MAD, 16 runs (166 atoms): 2,408 to 3,387 s each on 4 vCPUs (AMD EPYC).", "relaxation of the sheet on the film with PET-MAD and D3, 16 runs (202 atoms): 438 to 1,472 s each on 4 vCPUs (AMD EPYC).", "r²SCAN+rVV10 relaxation of the stack in our DFT code, 16 runs (202 atoms): 120 to 511 s each on 16 vCPUs (AMD EPYC, Intel Xeon)."]}